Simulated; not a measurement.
{"formula": "MgPd6Al8", "space_group": "R-3", "property": "Bader charges", "method": {"name": "r²SCAN, with Bader's analysis of the density", "program": "our DFT code", "known_error": "In our tests on over 100 crystals, our DFT code's and VASP's mean charges of an element differed by 0.01 e in the median, and by about 0.3 e at most, in perchlorates, where our DFT code's match a calculation with all the electrons."}, "notes": ["Sites are numbered by element in the order of the structure's list, and are given only where an element's atoms differ by 0.05 e or more.", "A Bader charge is not an oxidation state: in a salt it's usually smaller, and in an alloy it also counts how the atoms share the space.", "Our own script averages the atoms' charges, and gives any maximum of the density on a bond between two like atoms of a non-metal or metalloid to those atoms.", "Electrons between the atoms, as in an electride, count as an atom's unless the density has a maximum there."], "structure": {"cell": {"a": 7.358, "c": 15.484}, "sites": [["Mg", "3a", 0, 0, 0], ["Pd", "18f", 0.0003, 0.3395, 0.947], ["Al", "6c", 0, 0, 0.3337], ["Al", "18f", -0.0004, 0.3322, 0.1179]], "relaxed_in": "r²SCAN", "starting_structure": "a calculated one from the Alexandria database"}, "values": {"mean_charges_e": {"Mg": 1.59, "Pd": -2.53, "Al": 1.7}, "charges_of_unlike_sites_e": {"Al1": 1.79, "Al2": 1.66}, "mean_basin_volumes_Å3": {"Mg": 5.5, "Pd": 28.1, "Al": 8.5}}, "ground_state": {"method": "r²SCAN", "program": "our DFT code", "energy_above_hull_meV_per_atom": 17, "magnetic_order": "none"}, "run_times": {"this_property": ["Our DFT code, r²SCAN single point with Bader charges (15 atoms, 448 k-points): 17 s on 16 vCPUs (AMD EPYC)."]}}